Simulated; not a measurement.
{"formula": "Tl2VBrCl5", "space_group": "Imm2", "property": "effective masses", "method": {"name": "r²SCAN+U+rVV10 without spin–orbit coupling or phonons, as the bare bands' conductivity masses, averaged over each edge's carriers at 300 K", "program": "The DFT code and BoltzTraP2 26.3.1", "known_error": "We have no test on magnets, whose masses depend strongly on the functional and the U."}, "notes": ["A carrier's mass is the harmonic mean over directions.", "The distance to the next band is the least at one k-point, among the states within 0.1 eV of the edge.", "Spin–orbit coupling on its heavy atoms can change the masses markedly.", "The moments are held in their order, which a real crystal may have lost at 300 K. Another order, even of nearly the same energy, can halve or double a heavy mass.", "These masses can depend strongly on the U, and with the same U two codes differed by a quarter in one of our tests. Real carriers in such a crystal may hop as small polarons, which are left out.", "The remaining notes are on the crystal's structure and ground state.", "In our tests on five chlorides and bromides, the gap in r²SCAN with a U was up to 1.5 eV too narrow.", "r²SCAN+U+rVV10 can choose the wrong magnetic order, or give one to a crystal that really has none.", "A U can give moments to a compound with one d electron that really has none, as it does the metal SrVO₃, and VO₂, whose ions really pair.", "With a U, an order of the d orbitals can distort a crystal far more than it really does."], "caution": "Some of these results are doubtful; see the notes after them.", "structure": {"cell": {"a": 6.805, "b": 6.809, "c": 10.008}, "sites": [["Tl", "2a", 0, 0, 0], ["Tl", "2a", 0, 0, 0.4942], ["V", "2b", 0, 0.5, 0.7448], ["Br", "2b", 0, 0.5, 0.9951], ["Cl", "2b", 0, 0.5, 0.5115], ["Cl", "8e", 0.2401, 0.2625, 0.7479]], "relaxed_in": "r²SCAN+U+rVV10 (U = 1 eV on V)", "starting_structure": "a calculated one from the Alexandria database"}, "values": {"electron_mass_mₑ": 2.9, "electron_masses_by_direction_mₑ": {"along b": 1.6, "along a": 2.6, "along c": 42}, "electron_density_of_states_mass_mₑ": 3.1, "effective_density_of_conduction_states_at_300_K_per_cm3": 1.4e+20, "distance_to_the_next_conduction_band_of_its_spin_eV": 0.02, "hole_mass_mₑ": 1.6, "hole_masses_by_direction_mₑ": {"along b": 0.64, "along a": 4.6, "along c": 10}, "hole_density_of_states_mass_mₑ": 2.1, "effective_density_of_valence_states_at_300_K_per_cm3": 7.9e+19, "distance_to_the_next_valence_band_of_its_spin_eV": 0.16}, "ground_state": {"method": "r²SCAN+U+rVV10", "program": "dft", "energy_above_hull_meV_per_atom": 18, "magnetic_order": "antiferromagnetic"}, "notes_on_the_results": {"notes": ["The gap of these bands, 0.78 eV, is well under HSE06's, 1.72, but HSE06 can overstate the gaps of such compounds, so either may be the nearer.", "The magnetic cell is twice as large as the crystal's primitive cell. That folds the bands, so the next band can be the same one, brought from another wavevector.", "The remaining notes are on the crystal's structure and ground state.", "The crystal's structure is within 0.1 Å of space group I4mm.", "The crystal's relaxation began in space group I4mm with 9 atoms in the primitive cell, and didn't keep that symmetry."]}, "run_times": {"this_property": ["r²SCAN+U+rVV10 single point with band energies, 5 runs (18 atoms, 90 k-points, spin-polarised): from 24 s (bands at 30 k-points) to 2.1 min (bands at 320 k-points) on 16 vCPUs (AMD EPYC), summing to 6.1 min.", "BoltzTraP2, band interpolation and Boltzmann transport (18 atoms, 14 bands, 423 irreducible k-points): 6 s on 4 vCPUs (AMD EPYC).", "Together these used 97 vCPU-minutes."]}}